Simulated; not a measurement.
{"formula": "RbKRu2S4", "space_group": "C2", "property": "band gap", "method": {"name": "HSE06, without phonons or spin–orbit coupling", "program": "dft", "known_error": "In our one test on a magnet of a 4d or 5d metal HSE06's gap was about 2 eV wider than the measured one, and in 44 magnetic insulators of 3d metals it missed by 0.7 eV on average."}, "notes": ["The least direct gap is taken within one spin.", "HSE06's band edges were sought on its k-mesh, at points where the ground state's bands lie at or near their edges, and where its own levels pointed to a narrower gap. So a place that symmetry doesn't fix is usually taken from those bands, and is only rough.", "An atomic sphere holds only a third to three quarters of a 4d or 5d ion's spin.", "Coordinates of k are in the reciprocal axes of the conventional cell.", "The remaining notes are on the crystal's structure and ground state.", "r²SCAN+rVV10 can choose the wrong magnetic order, or give one to a crystal that really has none."], "caution": "Some of these results are doubtful; see the notes after them.", "structure": {"cell": {"a": 7.046, "b": 11.201, "c": 5.419, "beta": 112.95}, "sites": [["Rb", "2a", 0, 0, 0], ["K", "2b", 0, 0.2837, 0.5], ["Ru", "2a", 0, 0.6433, 0], ["Ru", "2b", 0, 0.6435, 0.5], ["S", "4c", 0.1973, 0.5304, 0.3513], ["S", "4c", 0.201, 0.7549, 0.8529]], "relaxed_in": "r²SCAN+rVV10", "starting_structure": "a calculated one from the Open Quantum Materials Database"}, "values": {"band_gap_eV": 0.87, "gap_type": "between opposite spins", "valence_top_at": "near k = (0.25, 0, −0.53)", "conduction_bottom_at": "near k = (0, 0.67, 0)", "least_direct_gap_eV": 1.05, "least_direct_gap_at": "near k = (0.19, 0, −0.43)", "sizes_of_the_largest_moments_within_atomic_spheres_μB": {"Ru": 1.23}}, "ground_state": {"method": "r²SCAN+rVV10", "program": "dft", "energy_above_hull_meV_per_atom": 122, "band_gap_eV": 0.07, "magnetic_order": "ferrimagnetic"}, "notes_on_the_results": {"notes": ["The valence top is in the spin of the positive moments, and the conduction bottom in the other.", "HSE06 can hold up moments and open a false gap in a compound of a 4d or 5d metal that is really a metal, as many ruthenates and molybdates are.", "The remaining notes are on the crystal's structure and ground state.", "Its opposed Ru moments are equal, as in an antiferromagnet, and it counts as ferrimagnetic only because no symmetry relates their sites.", "Calculated moments can open a gap as narrow as this crystal's in one that is really a metal, as r²SCAN's do in TaSe₂, though a real gap may also be wider.", "The ground state leaves out spin–orbit coupling, which is strong on Ru, and can change or remove the moments, and with them the order and any gap."]}, "run_times": {"this_property": ["HSE06 single point with band energies, 3 runs (8 atoms, 36 k-points, spin-polarised): from 56 s to 63 s (both of those: bands at 10 k-points) on 16 vCPUs (Intel Xeon), summing to 3.0 min.", "PBEsol+U single point, 2 runs (8 atoms, 18 k-points, spin-polarised): 9 to 10 s each on 4 vCPUs (Intel Xeon).", "PBEsol+U search for the lowest filling of the orbitals (8 atoms, 18 k-points, spin-polarised, light settings): 10 s on 4 vCPUs (Intel Xeon).", "Together these used 49 vCPU-minutes."]}}